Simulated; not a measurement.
{"formula": "Ta2VRu", "space_group": "Fm-3m", "property": "magnetocrystalline anisotropy and orbital moments", "method": {"name": "r²SCAN with spin–orbit coupling, by second variation with a local stand-in for r²SCAN's exchange–correlation kernel in the spins' response", "program": "dft", "known_error": "We haven't tested its orbital moments against measurements."}, "notes": ["Orbital moments are means over a site's atoms, within atomic spheres, in second variation, and positive where parallel to the atom's spin.", "The finest k-mesh has 729 points, with 47 empty bands and a smearing of 0.1 eV.", "The remaining notes are on the crystal's structure and ground state.", "r²SCAN can give a metal moments that are too large, or that the real one lacks, and can choose the wrong order."], "values": {"anisotropy_constant_MJ_per_m3": null, "spin_magnetisation_T": 0.15, "orbital_moments_μB": {"spins along a": {"Ta": -0.017, "V": -0.03}}}, "structure": {"cell": {"a": 6.297}, "sites": [["Ta", "8c", 0.25, 0.25, 0.25], ["V", "4a", 0, 0, 0], ["Ru", "4b", 0.5, 0.5, 0.5]], "relaxed_in": "r²SCAN", "starting_structure": "a calculated one from the Materials Project"}, "ground_state": {"method": "r²SCAN", "program": "dft", "energy_above_hull_meV_per_atom": 33, "magnetic_order": "ferromagnetic"}, "notes_on_the_results": {"notes": ["Spin–orbit coupling is added to the collinear state by second variation. In r²SCAN the spin moments within atomic spheres are Ta −0.10, V 0.90, Ru 0.09 μB.", "The crystal and its order are cubic, so to second order in the coupling no direction is favoured. The fourth-order constant that is left isn't calculated. In a metal it is usually some hundredths of a MJ/m³, but can be much more where an atom has a large orbital moment.", "The remaining notes are on the crystal's structure and ground state.", "The crystal lies 33 meV per atom above another structure of this formula, one from OQMD in space group P4/mmm."]}, "run_times": {"this_property": ["r²SCAN single point with force-theorem magnetic anisotropy (4 atoms, 9×9×9 k-mesh, spin-polarised): 21 s on 4 vCPUs (AMD EPYC)."]}}